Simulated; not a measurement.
{"film": "amorphous In–Ga–Zn oxide (In:Ga:Zn = 2:3:1)", "defect": "one added H", "series": "Added H atoms in amorphous In–Ga–Zn oxide (In:Ga:Zn = 2:3:1), from site to site", "method": "Plane-wave PAW DFT in our DFT code, at the one k-point (¼, ¼, ¼) and at the film's own fixed lattice. r²SCAN found the structures, with the middle of a smooth cutoff at 330 eV in the searches and then at 540 eV. HSE06, DD-PBE0 and HISS are single points at those structures, at 510 eV. DD-PBE0 has 1/ε∞ = 0.282 of exact exchange, by the film's calculated ε∞, and HISS is a double range-separated hybrid. An even number of electrons was relaxed without spin, and then tested for a lower magnetic state in r²SCAN, but in the hybrids only at saddles with a narrow gap. \"HSE06, relaxed\" is no single point, but has each structure converged again in HSE06. At each charge DFT relaxed starting structures about the site, and for a full shell that stayed there a learned potential proposed more. The lowest form at the site was taken, which needn't be the lowest in the cell. Where hops were searched, it then settled, step by step, into any lower minimum that it reaches with its electrons kept, either over less than 0.2 eV or, if that minimum is no hop away, by a way no higher than its lowest hop. Values are for the settled form unless they say otherwise. H was searched throughout one sphere, of radius 3.5 Å about an O, so its forms lie at different places. At +1 it's a hydroxyl. At −1 it was searched as H⁻ on metal, and separately as a hydroxyl beside two electrons that metals trap within 4.2 Å of the H, and a level takes the lower of those in each method unless it says otherwise. That second search mostly began by drawing two metals together as the O between them made way. It had no learned potential, hops or settling, so how fast its form arises is unknown, and charge 0 wasn't started from it. A formation energy has the Fermi level at the conduction edge, counts O from ½O₂ and H from ½H₂ at rest, and has Kumagai and Oba's correction for a charge's images. A level (q/q′) is the Fermi level at which those charges tie. Levels are counted from the same method's conduction edge in the perfect cell, with its atoms at rest, so a negative one is in the gap and a positive one in the band. That edge is at Γ, from a 2×2×2 mesh. Electrons that spread over more than a quarter of the atoms are the band's, and give no value. Atoms' shares and charges, lengths and harmonic wavenumbers are r²SCAN's. A free energy adds the ideal gas and three modes for each atom that comes or goes, and no other change in the film's vibrations or edges. To see whether the glass itself had relaxed, each full shell's form was undone, with any missing O put back in the best of up to 25 holes. A form one hop away wasn't, and may include such a gain. It's the end of one of the lowest few hops, and others may end lower. In, Ga and Zn count as bonded to O within 2.65, 2.35 and 2.5 Å, and to H within 2.45, 2.2 and 2.25. A bond to O is broken or made if it passes that by 0.15 Å on both sides. Coordinates are in Å from the O, the vacant site, the H or the middle of two H.", "film's_making": "The film is modelled by 8 cubic, periodic and stoichiometric cells of 174 atoms, with no surface and no hydrogen of their own. A learned potential cooled each from a melt, at 10 K/ps from 1,900 to 700 K, at no pressure. r²SCAN relaxed the cells to zero pressure, though a cube keeps a shear stress of about 1 GPa, and aged them: it put a vacancy (neutral, and +2) or a proton at each O, or a hydride beside each metal atom, relaxed, undid that and relaxed again, and kept any form that was over 0.04 eV lower with no O–O or metal–metal bond. A wider search can still find lower ones. A sputtered or ALD film isn't made so, and its structure may differ.", "known_errors": "At 34 sites r²SCAN's search was repeated with twice the effort and another seed. Of their 60 forms, 49 kept their energy within 0.05 eV. Seven came out lower, by up to 0.4 eV (about 30% of r²SCAN's gap), and four higher, by up to 0.75. Forms in five compositions were relaxed again in cells eight times as large, in r²SCAN at the lower cutoff and with no new search. Some bare vacancies then gave their electrons to the band, and fell by 0.4 to 1.5 eV (30% of r²SCAN's gap or more), so the small cell can hold forms that a film wouldn't. They were all three neutral ones whose filled level lay within 0.3 eV of the conduction edge, three of 13 from there to 0.7, and seven of nine at +1 within 0.6, but none of 13 deeper forms. With electrons kept at the defect, 39 levels moved by 0.05 eV (root mean square; 4% of that gap), and 81 formation energies by 0.06, but 20 others, in which more than five atoms move over 0.5 Å, by 0.18 (15%). At the same structures, 16 r²SCAN levels differed in VASP by 0.04 eV, and 40 formation energies by 0.07 (root mean squares; 3 and 5% of the gap). From each method's conduction edge, 29 levels lay on average 0.57 eV higher in r²SCAN than in the RPA with G₀W₀'s edge, and 0.40 higher in HSE06 (19 and 14% of G₀W₀'s gap). DD-PBE0's and HISS's differed from the RPA's by 2 and 5% of it (root mean squares), though their gaps are 17% wider. Those tests were made before the hydroxyl was searched at −1. With about twice the starts its energy stayed within 0.05 eV at 17 of 24 sites, fell at six, by up to 0.3 eV (about 25% of r²SCAN's gap), and rose at one, by 0.4. A site then also starts from the whole cell's other minima, which lowered about one in eight, by a median of 0.3 eV and up to 1.2. Others may be missed by as much. In cells eight times as large, 20 forms with two electrons trapped beside one H were relaxed again too. Five of the nine whose filled level lay over r²SCAN's conduction edge or within 0.3 eV of it gave them to the band, but none of 11 deeper ones. With their electrons kept, their levels moved by 0.05 eV (root mean square; 3% of r²SCAN's gap). With the hydroxyl, 13 r²SCAN levels differed in VASP by 0.02 eV (2% of the gap), and 11 lay on average 0.57 eV over the RPA's, HSE06's 0.36 over, DD-PBE0's 0.04 under and HISS's 0.06 over (19, 12, 1 and 2% of G₀W₀'s gap). The correction for images puts its whole charge at the H, which by a model of two point charges lowers its level by about 0.02 eV.", "lab_check": "We found no measured thermodynamic level or formation energy of this defect in an amorphous film, so those and their trends with composition are unchecked. r²SCAN and HSE06 make H a shallow donor in crystalline ZnO, In₂O₃ and β-Ga₂O₃, as H or muonium is observed to be, while DD-PBE0 and HISS put its (+1/−1) level 0.3 eV under β-Ga₂O₃'s conduction edge. In dense amorphous InGaZnO₄ each method makes the lowest H⁺ stabler than the lowest H⁻ up to the conduction edge, in all eight cells, and in HSE06 no neutral atom was stable at any of 58 sites, as measured carriers and muons imply. A hydroxyl beside two trapped electrons, which was searched after that check, is stabler than the cell's lowest H⁺ at the edge in one of them in DD-PBE0 and HISS, and in none in r²SCAN or HSE06. With no bar set, H⁻'s filled level there (at the 50 or so sites where it stood out from the valence band) was on average 27% shallower in HSE06 than a measured state that grows with H but may be OH's, and 3 to 6% deeper in HISS and DD-PBE0. Five of hydrogen's harmonic wavenumbers in crystalline ZnO and In₂O₃ were 5.3% from measured ones in r²SCAN (root mean square, with the stretches' anharmonicity taken out), which just misses our bar of 5%. HSE06's gap of amorphous InGaZnO₄ is 21% under measured ones, and DD-PBE0's and HISS's are 8 to 9% over.", "cell": {"atoms": "In24 Ga36 Zn12 O102", "side_Å": 12.95, "film's_density_g/cm³": 5.81}, "site": "cell 3, site 169, an O that was chosen at random, apart from its cell's others", "cell's_gap_eV": {"r²SCAN": 1.6, "HSE06": 2.73, "DD-PBE0": 3.75, "HISS": 3.66, "HSE06, relaxed": 2.84}, "calculated_static_permittivity_in_the_correction": 12.9, "charges": [{"charge": "+1", "starting_structures": "62, of which 7 went to another place or bonding", "hydrogen_is": "a hydroxyl", "hydrogen": [{"nearest_O_Å": 0.972, "next_O_Å": 2.21, "between_those_O_Å": 3.09, "nearest_O's_metals": "Ga at 2.01 Å (5 O), In at 2.18 Å (6 O), In at 2.38 Å (6 O)", "Bader_charge_e": 0.6}], "from_the_chosen_site_Å": 2.89, "film's_change": {"furthest_move": "O by 0.45 Å", "bonds_broken": "1 In–O", "bonds_made": "1 Ga–O"}, "atoms_within_3.5_Å_xyz": "H 0.00 0.00 0.00; O -0.46 0.52 -0.68; O 0.37 -0.52 2.11; O 0.78 -1.87 -1.14; Ga 0.67 2.08 -1.24; In -2.48 -0.29 -0.74; In 0.22 -0.58 -2.69; O 1.34 2.40 0.48; In 1.84 0.99 1.92; O 2.89 -0.17 0.48; O 1.75 0.90 -2.28; O -2.69 0.72 1.19; In 2.18 -2.16 0.49; O -2.10 -2.40 -0.16; Ga -0.45 -3.14 -0.57; O -1.86 -0.70 -2.73; In -1.64 -0.16 2.97; Ga -1.96 2.44 1.57", "H's_wavenumbers_cm⁻¹": [3619, 1052, 565], "formation_energy_eV": {"r²SCAN": -0.87, "HSE06": -0.71, "DD-PBE0": -0.3, "HISS": -0.37, "HSE06, relaxed": -0.64}, "of_which_the_images'_correction_in_r²SCAN_eV": 0.1, "to_add_for_a_free_energy_eV": {"for its H, against 0.05 bar of H₂": {"100 °C": 0.44, "250 °C": 0.56}}}, {"charge": "0", "searched_without": "any start from the hydroxyl beside trapped electrons, which with one electron may be a form too, and the lowest", "starting_structures": "2, of which 2 gave electrons to the conduction band", "no_form": "r²SCAN found none here, and the hybrids weren't tried."}, {"charge": "−1", "searched_as": "H⁻ on metal", "starting_structures": "45, of which 6 went to another place or bonding and 12 gave electrons to the conduction band", "hydrogen_is": "H on metal", "hydrogen": [{"nearest_O_Å": 2.215, "its_metals": "Ga at 1.54 Å (5 O)", "Bader_charge_e": -0.4}], "from_the_chosen_site_Å": 2.28, "film's_change": {"furthest_move": "O by 0.85 Å", "move_over_0.5_Å": "1 O", "bonds_broken": "1 Zn–O", "bonds_made": "2 Zn–O"}, "atoms_within_3.5_Å_xyz": "H 0.00 0.00 0.00; Ga 0.34 0.67 -1.35; O -0.61 1.21 1.75; O -1.26 -1.70 1.07; Ga -2.25 -1.09 -0.39; O 1.37 -1.08 -1.84; O -1.60 -0.36 -1.93; Ga -1.08 -0.44 2.43; O 2.08 1.55 -0.71; O 2.29 -1.09 1.03; O -0.68 2.31 -1.48; In 1.49 -2.45 -0.28; In -1.74 2.70 0.45; Ga 0.68 2.40 2.28", "H's_wavenumbers_cm⁻¹": [2012, 794, 722], "highest_filled_Kohn–Sham_level_with_over_8%_on_H,_where_near_or_over_the_valence_edge_eV": {"r²SCAN": -0.74, "HSE06": -1.59, "DD-PBE0": -2.56, "HISS": -2.39, "HSE06, relaxed": -1.66}, "formation_energy_eV": {"r²SCAN": 1.81, "HSE06": 1.62, "DD-PBE0": 1.16, "HISS": 1.13, "HSE06, relaxed": 1.59}, "of_which_the_images'_correction_in_r²SCAN_eV": 0.1, "to_add_for_a_free_energy_eV": {"for its H, against 0.05 bar of H₂": {"100 °C": 0.33, "250 °C": 0.46}}}, {"charge": "−1", "searched_as": "a hydroxyl beside two trapped electrons", "starting_structures": "95, of which 60 gave electrons to the conduction band, 3 trapped their charge elsewhere in the film and 19 went to another place or bonding. The structure given was relaxed from a minimum of another search in this cell", "hydrogen_is": "a hydroxyl", "hydrogen": [{"nearest_O_Å": 0.973, "next_O_Å": 2.17, "between_those_O_Å": 3.11, "nearest_O's_metals": "Ga at 1.92 Å (4 O), Ga at 2.19 Å (6 O), In at 2.47 Å (7 O)", "Bader_charge_e": 0.58}], "trapped_electrons": {"of_the_highest_filled_level": "Ga with 3 O has 21% (and gains 0.62 e), In with 4 O has 16% (and gains 0.52 e)", "closest_of_those_metals": "Ga–In at 2.55 Å, against 3.24 in the perfect film"}, "from_the_chosen_site_Å": 2.94, "film's_change": {"furthest_move": "O by 1.57 Å", "move_over_0.5_Å": "5 O, 2 Ga and 1 In", "bonds_broken": "2 In–O, 2 Ga–O and 1 Zn–O", "bonds_made": "3 Ga–O and 1 Zn–O"}, "atoms_within_3.5_Å_xyz": "H 0.00 0.00 0.00; O -0.91 -0.29 0.16; O 2.16 0.15 0.15; O -0.33 2.37 -0.07; Ga -2.05 0.09 -1.35; Ga -1.52 1.52 1.23; In 1.89 -1.40 -1.14; In 1.63 -0.38 2.08; O 0.04 1.44 2.29; O 0.40 -2.73 -0.47; O 1.29 0.09 -2.51; Ga 0.51 1.90 -2.38; In -1.68 -2.63 0.05; O -1.26 0.96 -2.71; O -3.10 1.02 -0.12; Ga 0.74 2.97 1.47", "H's_wavenumbers_cm⁻¹": [3570, 930, 828], "trapped_electrons'_Kohn–Sham_level_eV": {"r²SCAN": -0.61, "HSE06": -1.25, "DD-PBE0": -2.16, "HISS": -1.84, "HSE06, relaxed": -1.31}, "formation_energy_eV": {"r²SCAN": 1.54, "HSE06": 1.35, "DD-PBE0": 0.94, "HISS": 1.12, "HSE06, relaxed": 1.31}, "of_which_the_images'_correction_in_r²SCAN_eV": 0.05, "relaxed_at_+1,_in_r²SCAN_at_the_lower_cutoff": {"over_the_form_given_at_+1_eV": 1.64, "film's_furthest_atom_from_its_first_place_Å": 1.36}}], "level_(+1/−1)_from_the_conduction_edge_eV": {"r²SCAN": 1.21, "HSE06": 1.03, "DD-PBE0": 0.62, "HISS": 0.74, "HSE06, relaxed": 0.97}, "that_level_with_each_form_at_−1_eV": {"searched as H⁻ on metal": {"r²SCAN": 1.34, "HSE06": 1.16, "DD-PBE0": 0.73, "HISS": 0.75, "HSE06, relaxed": 1.11}, "searched as a hydroxyl beside two trapped electrons": {"r²SCAN": 1.21, "HSE06": 1.03, "DD-PBE0": 0.62, "HISS": 0.74, "HSE06, relaxed": 0.97}}, "stable_charge_at_the_conduction_edge,_before_any_hop": {"r²SCAN": "+1", "HSE06": "+1", "DD-PBE0": "+1", "HISS": "+1", "HSE06, relaxed": "+1"}, "those_methods_agree_on_it": true, "notes": ["In the second form at −1, a start whose charge was trapped further off, and so doesn't count as this defect's, lay 0.4 eV lower in the search.", "In the second form at −1, the film doesn't go back once the defect is undone, but in r²SCAN stays 0.60 eV over where it began."], "note_on_the_runs": "A run of rough relaxations has up to four, with the time of all and the steps of the longest.", "run_times": ["rough r²SCAN relaxations of a search, in our DFT code, 31 runs (174 to 175 atoms): 38 to 444 s each on 8 vCPUs (AMD EPYC).", "relaxations with a learned potential, and not DFT, 2 runs (175 atoms): 6 to 8 s each on one shared H100.", "rough r²SCAN relaxations of a search, in our DFT code, 30 runs (174 to 175 atoms): 84 to 2,147 s each on 4 vCPUs (AMD EPYC, Intel Xeon).", "r²SCAN relaxation and single point, in our DFT code, 6 runs (174 to 175 atoms): 151 to 216 s each on 8 vCPUs (AMD EPYC).", "single points in HSE06, DD-PBE0, HISS, with the search for lower states, in our DFT code, 2 runs (175 atoms): 1,022 to 1,748 s each on 16 vCPUs (Intel Xeon).", "HSE06 relaxation and single point, in our DFT code (175 atoms): 454 s on 16 vCPUs (AMD EPYC).", "r²SCAN force constants by finite differences, in our DFT code, 3 runs (175 atoms): 277 to 585 s each on 8 vCPUs (AMD EPYC, Intel Xeon).", "HSE06 relaxation and single point, in our DFT code, 3 runs (174 to 175 atoms): 25 to 35 s each on one H100.", "the molecule H₂ in each method, in our DFT code (2 atoms): 59 s on one H200.", "single points in HSE06, DD-PBE0, HISS, with the search for lower states, in our DFT code, 2 runs (174 to 175 atoms): 41 to 43 s each on one H100.", "single points in r²SCAN, HSE06, DD-PBE0, HISS, with the search for lower states, in our DFT code (174 atoms): 139 s on one H100.", "single points in HSE06, with the search for lower states, in our DFT code (174 atoms): 41 s on one H100."]}